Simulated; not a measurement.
{"formula": "La2CuIrO6", "space_group": "P-1", "property": "Bader charges", "method": {"name": "r²SCAN+U (U = 3 eV on Cu), with Bader's analysis of the density", "program": "our DFT code", "known_error": "In our tests on over 100 crystals, our DFT code's and VASP's mean charges of an element differed by 0.01 e in the median, and by about 0.3 e at most, in perchlorates, where our DFT code's match a calculation with all the electrons."}, "notes": ["Sites are numbered by element in the order of the structure's list, and are given only where an element's atoms differ by 0.05 e or more.", "A Bader charge is not an oxidation state: in a salt it's usually smaller, and in an alloy it also counts how the atoms share the space.", "Our own script averages the atoms' charges, and gives any maximum of the density on a bond between two like atoms of a non-metal or metalloid to those atoms.", "Electrons between the atoms, as in an electride, count as an atom's unless the density has a maximum there.", "The values leave out spin–orbit coupling.", "The remaining notes are on the crystal's structure and ground state.", "The ground state's two gaps alone don't show whether spin–orbit coupling has inverted the bands.", "The magnetic orders were compared without spin–orbit coupling, which is strong on Ir, and can change which is lowest.", "r²SCAN+U can choose the wrong magnetic order, or give one to a crystal that really has none.", "With a U, an order of the d orbitals can distort a crystal far more than it really does."], "caution": "The crystal's structure or ground state is in some doubt; see the notes after the results.", "structure": {"cell": {"a": 5.557, "b": 5.998, "c": 7.626, "alpha": 89.84, "beta": 89.57, "gamma": 86.04}, "sites": [["La", "2i", 0.0123, 0.5665, 0.25], ["La", "2i", 0.4774, 0.0633, 0.2495], ["Cu", "1a", 0, 0, 0], ["Cu", "1h", 0.5, 0.5, 0.5], ["Ir", "1b", 0, 0, 0.5], ["Ir", "1e", 0.5, 0.5, 0], ["O", "2i", 0.0924, 0.0271, 0.75], ["O", "2i", 0.1749, 0.2835, 0.4505], ["O", "2i", 0.216, 0.3147, 0.0421], ["O", "2i", 0.3022, 0.8042, 0.4531], ["O", "2i", 0.3095, 0.7996, 0.0466], ["O", "2i", 0.4092, 0.5339, 0.7491]], "relaxed_in": "r²SCAN+U (U = 3 eV on Cu)", "starting_structure": "a calculated one from the Materials Project"}, "values": {"mean_charges_e": {"La": 2.16, "Cu": 1.14, "Ir": 1.71, "O": -1.2}, "charges_of_unlike_sites_e": {"O1": -1.17, "O2": -1.23, "O3": -1.22, "O4": -1.19, "O5": -1.2, "O6": -1.17}, "mean_basin_volumes_Å3": {"La": 17.4, "Cu": 9.2, "Ir": 11.9, "O": 11.8}}, "ground_state": {"method": "r²SCAN+U", "program": "our DFT code", "energy_above_hull_meV_per_atom": 22, "magnetic_order": "ferromagnetic"}, "notes_on_the_results": {"notes": ["The remaining notes are on the crystal's structure and ground state.", "The crystal's relaxation began in space group P2_1/c with 20 atoms in the primitive cell, and didn't keep that symmetry.", "The crystal comes out as a metal with its U, which suits insulators: a U favours moments, and an order of charges or orbitals that would open a gap can be missed."]}, "run_times": {"this_property": ["Our DFT code, r²SCAN+U single point with Bader charges (40 atoms, 180 k-points, spin-polarised): 4.7 min on 32 vCPUs (Intel Xeon)."]}}